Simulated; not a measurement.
{"formula": "Ti3NiAl2N", "space_group": "Fd-3m", "property": "phonon spectrum", "method": {"name": "harmonic phonons by finite displacements in r²SCAN", "program": "The DFT code for the forces and phonopy 4.13 for the interpolation, with our own scripts for the force constants and sums", "known_error": "In our tests on crystals that r²SCAN makes metals without moments, the entropy at 298 K was typically 2% from the measured one and at worst 13% too low (13 crystals), the highest optical frequency at Γ, without any longitudinal shift, typically 4% and at worst 14% (14), and the zone's boundary wasn't tested."}, "notes": ["The force constants are from frozen waves at 3 distinct wavevectors, on a superlattice that is at least 16 Å across.", "The electrons are smeared by 0.15 eV, which weakens any anomaly that comes from the Fermi surface.", "The sums over the modes are given whether or not the crystal survives to each temperature, and leave out anharmonicity, thermal expansion and the electrons' part.", "The k-points can move a metal's low modes far: in our tests a denser mesh raised one by half in one metal, and made a large imaginary one real in another.", "An instability that the Fermi surface causes between the calculated wavevectors could be missed, as could a weak one to a uniform strain.", "The Debye temperature is that of a Debye spectrum with the same mean frequency, and can lie far from the usual one, which rests on the sound waves.", "The dispersion's lines are in the reciprocal axes of the conventional cell, and run from Γ up to the wave that doubles the primitive cell. A point with * is interpolated, which is least sure for the lowest branches, and can make a real mode imaginary."], "values": {"has_imaginary_modes": false, "highest_frequency_cm-1": 549, "optical_frequencies_at_gamma_cm-1": [121, 121, 121, 159, 159, 174, 174, 178, 178, 178, 181, 181, 206, 206, 206, 216, 216, 216, 219, 219, 219, 223, 223, 223, 225, 225, 225, 234, 234, 234, 244, 244, 244, 248, 255, 255, 255, 266, 266, 266, 275, 280, 318, 318, 318, 331, 331, 331, 331, 331, 331, 346, 346, 348, 348, 348, 357, 357, 363, 363, 363, 392, 392, 392, 395, 395, 395, 454, 455, 498, 498, 498, 513, 513, 513, 535, 535, 535, 536, 536, 549], "frequencies_at_zone_boundary_cm-1": {"L": [121, 121, 122, 122, 126, 150, 150, 158, 158, 165, 165, 167, 167, 168, 183, 188, 193, 193, 209, 209, 210, 210, 218, 223, 223, 225, 225, 242, 244, 244, 247, 249, 252, 252, 252, 252, 258, 260, 261, 265, 266, 266, 269, 269, 278, 297, 297, 304, 304, 310, 322, 323, 323, 327, 328, 335, 346, 346, 348, 348, 361, 361, 365, 365, 398, 398, 398, 399, 405, 405, 454, 463, 495, 512, 512, 519, 519, 520, 520, 530, 530, 534, 534, 541], "X": [124, 124, 131, 131, 144, 144, 156, 156, 163, 163, 164, 164, 174, 174, 187, 187, 188, 188, 193, 193, 218, 218, 218, 218, 234, 234, 240, 240, 250, 250, 250, 250, 251, 251, 253, 253, 255, 255, 263, 263, 265, 265, 276, 276, 283, 283, 297, 297, 300, 300, 310, 310, 325, 325, 325, 325, 346, 346, 347, 347, 360, 360, 370, 370, 392, 392, 405, 405, 411, 411, 459, 459, 505, 505, 517, 517, 520, 520, 525, 525, 531, 531, 536, 536]}, "dispersion_cm-1": {"(ζ, 0, 0)": {"ζ = 0": [0, 0, 0, 121, 121, 121, 159, 159, 174, 174, 178, 178, 178, 181, 181, 206, 206, 206, 216, 216, 216, 219, 219, 219, 223, 223, 223, 225, 225, 225, 234, 234, 234, 244, 244, 244, 248, 255, 255, 255, 267, 267, 267, 275, 280, 318, 318, 318, 331, 331, 331, 331, 331, 331, 346, 346, 348, 348, 348, 357, 357, 363, 363, 363, 392, 392, 392, 395, 395, 395, 454, 455, 498, 498, 498, 513, 513, 513, 535, 535, 535, 536, 536, 549], "ζ = 1/2*": [73, 73, 118, 129, 129, 130, 154, 161, 166, 171, 174, 174, 175, 176, 176, 193, 193, 203, 203, 206, 212, 212, 217, 219, 222, 222, 229, 237, 238, 238, 240, 246, 246, 252, 252, 253, 257, 261, 261, 261, 262, 267, 267, 272, 272, 308, 309, 313, 317, 317, 319, 319, 324, 324, 333, 341, 345, 345, 352, 355, 355, 362, 365, 366, 392, 393, 399, 399, 405, 405, 455, 460, 501, 501, 504, 518, 518, 520, 529, 529, 530, 534, 535, 544], "ζ = 1": [124, 124, 131, 131, 144, 144, 156, 156, 163, 163, 164, 164, 174, 174, 187, 187, 188, 188, 193, 193, 218, 218, 218, 218, 234, 234, 240, 240, 250, 250, 250, 250, 251, 251, 253, 253, 255, 255, 263, 263, 265, 265, 276, 276, 283, 283, 297, 297, 300, 300, 310, 310, 325, 325, 325, 325, 346, 346, 347, 347, 360, 360, 370, 370, 392, 392, 405, 405, 411, 411, 459, 459, 505, 505, 517, 517, 520, 520, 525, 525, 531, 531, 536, 536]}, "(ζ, ζ, 0)": {"ζ = 0": [0, 0, 0, 121, 121, 121, 159, 159, 174, 174, 178, 178, 178, 181, 181, 206, 206, 206, 216, 216, 216, 219, 219, 219, 223, 223, 223, 225, 225, 225, 234, 234, 234, 244, 244, 244, 248, 255, 255, 255, 267, 267, 267, 275, 280, 318, 318, 318, 331, 331, 331, 331, 331, 331, 346, 346, 348, 348, 348, 357, 357, 363, 363, 363, 392, 392, 392, 395, 395, 395, 454, 455, 498, 498, 498, 513, 513, 513, 535, 535, 535, 536, 536, 549], "ζ = 1/2*": [100, 104, 128, 135, 143, 152, 154, 156, 157, 161, 161, 164, 167, 178, 179, 187, 190, 195, 204, 208, 212, 214, 218, 224, 226, 229, 231, 234, 239, 245, 246, 249, 250, 250, 251, 255, 259, 260, 264, 265, 267, 268, 268, 269, 270, 302, 302, 304, 311, 313, 314, 318, 324, 325, 334, 335, 336, 345, 347, 348, 361, 361, 363, 370, 396, 398, 400, 402, 404, 404, 456, 461, 499, 503, 512, 518, 519, 523, 526, 528, 530, 532, 534, 542], "ζ = 1": [124, 124, 131, 131, 144, 144, 156, 156, 163, 163, 164, 164, 174, 174, 187, 187, 188, 188, 193, 193, 218, 218, 218, 218, 234, 234, 240, 240, 250, 250, 250, 250, 251, 251, 253, 253, 255, 255, 263, 263, 265, 265, 276, 276, 283, 283, 297, 297, 300, 300, 310, 310, 325, 325, 325, 325, 346, 346, 347, 347, 360, 360, 370, 370, 392, 392, 405, 405, 411, 411, 459, 459, 505, 505, 517, 517, 520, 520, 525, 525, 531, 531, 536, 536]}, "(ζ, ζ, ζ)": {"ζ = 0": [0, 0, 0, 121, 121, 121, 159, 159, 174, 174, 178, 178, 178, 181, 181, 206, 206, 206, 216, 216, 216, 219, 219, 219, 223, 223, 223, 225, 225, 225, 234, 234, 234, 244, 244, 244, 248, 255, 255, 255, 267, 267, 267, 275, 280, 318, 318, 318, 331, 331, 331, 331, 331, 331, 346, 346, 348, 348, 348, 357, 357, 363, 363, 363, 392, 392, 392, 395, 395, 395, 454, 455, 498, 498, 498, 513, 513, 513, 535, 535, 535, 536, 536, 549], "ζ = 1/4*": [65, 65, 102, 124, 130, 130, 159, 159, 165, 165, 171, 171, 174, 174, 183, 200, 200, 205, 208, 211, 211, 216, 216, 217, 217, 226, 226, 232, 238, 238, 240, 240, 242, 247, 251, 251, 258, 258, 259, 260, 264, 268, 268, 271, 274, 313, 315, 315, 316, 316, 320, 320, 326, 334, 338, 346, 347, 347, 351, 351, 356, 356, 366, 366, 394, 395, 395, 399, 401, 401, 454, 460, 497, 503, 503, 516, 516, 520, 529, 529, 533, 535, 535, 546], "ζ = 1/2": [121, 121, 122, 122, 126, 150, 150, 158, 158, 165, 165, 167, 167, 168, 183, 188, 193, 193, 209, 209, 210, 210, 218, 223, 223, 225, 225, 242, 244, 244, 247, 249, 252, 252, 252, 252, 258, 260, 261, 265, 266, 266, 269, 269, 278, 297, 297, 304, 304, 310, 322, 323, 323, 327, 328, 335, 346, 346, 348, 348, 361, 361, 365, 365, 398, 398, 398, 399, 405, 405, 454, 463, 495, 512, 512, 519, 519, 520, 520, 530, 530, 534, 534, 541]}}, "density_of_states": {"bin_width_cm-1": 40, "percent_of_modes": [0, 0, 1, 9, 11, 12, 20, 8, 11, 7, 4, 2, 6, 9]}, "mean_frequency_cm-1": 301, "mean_frequency_by_element_cm-1": {"Ti": 248, "Ni": 200, "Al": 333, "N": 495}, "debye_temperature_of_the_mean_frequency_K": 577, "widest_gap_cm-1": 43, "branch_groups": [{"branches": 64, "range_cm-1": [0, 371], "kinetic_energy_percent": {"Ti": 54, "Al": 26, "Ni": 18}}, {"branches": 6, "range_cm-1": [392, 411], "kinetic_energy_percent": {"Al": 86}}, {"branches": 2, "range_cm-1": [454, 463], "kinetic_energy_percent": {"Al": 91}}, {"branches": 12, "range_cm-1": [495, 549], "kinetic_energy_percent": {"N": 90}}], "zero_point_energy_meV_per_atom": 56.0, "vibrational_free_energy_meV_per_atom": {"50 K": 56, "100 K": 55, "200 K": 47, "298 K": 30, "600 K": -60, "1000 K": -236}, "vibrational_entropy_J_per_K_mol_atoms": {"50 K": 0.5, "100 K": 3.6, "200 K": 12.5, "298 K": 20.0, "600 K": 35.8, "1000 K": 48.1}, "isochoric_heat_capacity_J_per_K_mol_atoms": {"50 K": 1.8, "100 K": 8.2, "200 K": 17.0, "298 K": 20.7, "600 K": 23.7, "1000 K": 24.5}, "isochoric_specific_heat_at_298_K_J_per_g_K": 0.536, "mean_on_site_force_constant_N_per_m": {"Ti": 190, "Ni": 155, "Al": 187, "N": 209}, "rms_displacement_along_one_axis_at_298_K_Å": {"Ti": 0.06, "Ni": 0.067, "Al": 0.063, "N": 0.063}, "rms_displacement_along_one_axis_at_0_K_Å": {"Ti": 0.04, "Ni": 0.04, "Al": 0.045, "N": 0.051}}, "structure": {"origin_choice": 2, "cell": {"a": 11.318}, "sites": [["Ti", "48f", 0.4397, 0.125, 0.125], ["Ni", "16c", 0, 0, 0], ["Al", "32e", 0.2074, 0.2074, 0.2074], ["N", "16d", 0.5, 0.5, 0.5]], "relaxed_in": "r²SCAN", "starting_structure": "a measured one from the Crystallography Open Database"}, "ground_state": {"method": "r²SCAN", "program": "dft", "energy_above_hull_meV_per_atom": 0, "magnetic_order": "none"}, "notes_on_the_results": {"notes": ["The zone's boundary is listed only where a wave doubles the cell. The softest mode there has 38% of its kinetic energy on Ni, 38% on Ti and 23% on Al, and moves the atoms mostly across the wavevector. Ni moves furthest."]}, "run_times": {"this_property": ["r²SCAN single point (28 atoms, 6×6×6 k-mesh): 62 s on 4 vCPUs (Intel Xeon).", "r²SCAN single point, 25 runs: from 59 s (28 atoms, 6×6×6 k-mesh) to 7.0 min (56 atoms, 108 k-points) on 16 vCPUs, summing to 88 min.", "phonopy, phonon spectrum and thermal properties from given force constants (28 atoms): 2 s on 4 vCPUs (AMD EPYC).", "phonopy, phonon density of states from given force constants (28 atoms): 1 s on 4 vCPUs (AMD EPYC).", "phonopy, phonon dispersion from given force constants (28 atoms): 2 s on 4 vCPUs (AMD EPYC).", "Together these used 24 vCPU-hours."]}}